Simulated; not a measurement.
{"series": "Loss of I from CrIₙ as a radical, in the gas", "what_changes": "the number of ligands, n", "about": "These values are gathered from the members' own records, and the series may have further members that aren't given here. A pair of members is compared in the methods that have both. The methods disagree on it if two put it in opposite orders, each by more than any stated margin, and it's otherwise too close to tell if one is within that margin. Signs are counted likewise. A percentage is null where the mean size is within the margin. Agreement between methods doesn't show that they're right.", "quantities": [{"quantity": "the reaction's enthalpy at 298 K, in kJ/mol", "methods_and_checks": ["Single points, in Gaussian bases, on PBE0-D3(BJ) structures, with shared vibrational and spin–orbit terms. CCSD(T) is in a triple-zeta basis, with MP2's correction to quadruple zeta. A member may never have been made. The check that follows covers only the members that are marked as within it. On 30 measured transition metals' bond enthalpies (nearly all to F, Cl or methyl, and none of them to Zr or Hf), ωB97M-V is off by a mean of 18 kJ/mol (4.8%), and passes the marks that were set beforehand."], "members": [{"member": "CrI3", "note": "It's within the check. ωB97M-V's reaction energy is 42 kJ/mol below CCSD(T)'s 197 (both electronic), so the main value is unsure. CCSD(T) is unsure for CrI3, whose T1 diagnostic is 0.042. The DFT code warned of CrI3 in CCSD(T) (reference not lowest), so that method's value is less sure. The DFT code warned of CrI2 in CCSD(T) (reference not lowest), so that method's value is less sure.", "ωB97M-V": 121.7, "PBE0-D3(BJ)": 155.4, "r²SCAN-D4": 183.8, "ωB97M(2)": 165.0, "CCSD(T)": 164.0}, {"member": "CrI2", "note": "It's within the check. The DFT code warned of CrI2 in CCSD(T) (reference not lowest), so that method's value is less sure.", "ωB97M-V": 219.4, "PBE0-D3(BJ)": 231.2, "r²SCAN-D4": 240.7, "ωB97M(2)": 246.8, "CCSD(T)": 243.7}, {"member": "CrI", "note": "It's within the check.", "ωB97M-V": 252.4, "PBE0-D3(BJ)": 249.7, "r²SCAN-D4": 248.7, "ωB97M(2)": 265.2, "CCSD(T)": 259.0}], "agreement": {"margin": 4.0, "all methods": {"on_each_member's_sign": {"agree": 3, "disagree": 0}, "on_each_pair's_order": {"agree": 3, "disagree": 0}}, "PBE0-D3(BJ) against ωB97M-V": {"on_each_member's_sign": {"agree": 3, "disagree": 0}, "on_each_pair's_order": {"agree": 3, "disagree": 0}, "mean_difference": 14.3, "mean_absolute_difference_as_percent_of_the_mean_size": 8.1, "mean_absolute_difference_in_changes_between_members_as_percent_of_their_mean_size": 27.9}, "r²SCAN-D4 against ωB97M-V": {"on_each_member's_sign": {"agree": 3, "disagree": 0}, "on_each_pair's_order": {"agree": 3, "disagree": 0}, "mean_difference": 26.6, "mean_absolute_difference_as_percent_of_the_mean_size": 14.7, "mean_absolute_difference_in_changes_between_members_as_percent_of_their_mean_size": 50.3}, "ωB97M(2) against ωB97M-V": {"on_each_member's_sign": {"agree": 3, "disagree": 0}, "on_each_pair's_order": {"agree": 3, "disagree": 0}, "mean_difference": 27.8, "mean_absolute_difference_as_percent_of_the_mean_size": 14.1, "mean_absolute_difference_in_changes_between_members_as_percent_of_their_mean_size": 23.3}, "CCSD(T) against ωB97M-V": {"on_each_member's_sign": {"agree": 3, "disagree": 0}, "on_each_pair's_order": {"agree": 3, "disagree": 0}, "mean_difference": 24.4, "mean_absolute_difference_as_percent_of_the_mean_size": 12.3, "mean_absolute_difference_in_changes_between_members_as_percent_of_their_mean_size": 27.3}}}, {"quantity": "the length of the bond that breaks, in Å", "methods_and_checks": ["Relaxed in PBE0-D3(BJ), in the DFT code. On 33 measured gas-phase bond lengths, PBE0-D3(BJ) is off by a mean of 0.009 Å (0.5%), and passes the marks that were set beforehand."], "members": [{"member": "CrI3", "PBE0-D3(BJ)": 2.485}, {"member": "CrI2", "PBE0-D3(BJ)": 2.521}, {"member": "CrI", "PBE0-D3(BJ)": 2.542}]}]}